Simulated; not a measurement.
{"property": "capture of carriers at a defect's level", "host": "silicon", "formula": "Si", "space_group": "Fd-3m", "defect": "Bi on a site of Si next to C on a site of Si", "symbol": "Bi_Si–C_Si", "level": "(0/-1)", "series": ["Capture at the levels of Bi_Si–C_Si in silicon", "Capture at the (0/-1) level of Bi_Si in silicon, alone and with a neighbouring defect", "Capture at the (0/-1) level of C_Si in silicon, alone and with a neighbouring defect"], "method": "Every value is calculated by DFT, and not measured, in our plane-wave PAW DFT code. Each is under its method's name: the screened hybrid HSE06; DD-r²SCAN, which is r²SCAN with a share of 1/ε∞ = 0.089 of unscreened exact exchange; the middle-range hybrid HISS; or plain r²SCAN, whose gap is too narrow. The cell has 216 sites, on r²SCAN's lattice, with a shifted 2×2×2 k-mesh and smooth cutoffs centred on 390 eV (HSE06, DD-r²SCAN, HISS and r²SCAN). Each charge's start came from a search of many sites, shapes and spins in r²SCAN and HSE06, on an earlier build. HSE06 relaxed those starts. To find two states that a downhill path joins, one charge's structure is then given the other charge and relaxed. Each method relaxed both states at those spins, and followed each along the line through the minima, with closed shells kept unpolarised. Lower electronic states were searched for at both minima's structures, and not at the other points. The points take a looser SCF tolerance than the default, which moved a test's energy by under 0.2 meV. Where the carrier leaves its orbital on the defect, the difference of the two curves is extended as a straight line. Levels have Kumagai and Oba's correction (Phys. Rev. B 89, 195205), and count from that method's own band edges. Cross-sections follow Alkauskas, Yan and Van de Walle (Phys. Rev. B 90, 075202), on each method's anharmonic curves. All take HSE06's electron–phonon coupling with the bands within 26 meV of the edge, uncorrected for the cell's charge, and a point charge's Sommerfeld factor at HSE06's harmonic mean mass. That analysis is by our own code. There is no spin–orbit coupling, dispersion term, vibrational entropy or narrowing of the gap by vibrations.", "lab_check": {"result": "This kind missed most of the marks that were set before it was compared with measurements. Only its levels passed. The figures are HSE06's, mostly for Si, Ge and GaN, and no gate oxide or silicon nitride was checked.", "levels": "Passed in HSE06 and DD-r²SCAN, and missed in the other two. 55 of 57 were found, and missed by 0.13 eV on average (10% of the gap), and by up to 0.67. DD-r²SCAN's missed by 0.13, HISS's by 0.18 and r²SCAN's by 0.28. Differences within a host missed by 0.14 eV, which is 90% of their mean size, though those over 0.2 eV had the right sign in 93% of pairs. The only three in oxides (Ga₂O₃ and ZnO) were all about 0.4 eV too shallow (34 to 71% of their depth). HSE06's gaps of GaN and AlN are 8% too narrow, and the other hybrids' 5 to 16% too wide. Oxides' gaps may be further off.", "relaxation_energies": "Missed. 20 were too large by 0.17 eV on average (53% of the measured mean), as an offset and not a factor, and the other hybrids' were larger still. In GaN about 0.07 eV of that comes from how the measured ones are defined. Changes within a host were good to 28%, and those over 0.1 eV had the right sign in 96% of pairs. Ten phonon energies were 37% too low, largely as they leave out the ions beyond the cell.", "light": "Missed. All 16 energies were too low, by 0.45 eV on average (17%; DD-r²SCAN's missed by 12% and HISS's by 11%) and by up to 1.3 in ZnO, though changes over 0.2 eV within a host all had the right sign. Ten widths in GaN were within 11% on average, but their order was unreliable.", "cross_sections": "Missed badly. 30 of 44 got a value. The 16 that release under three times their relaxation energy were off by a median factor of 10, and by up to 10⁵. The other 14 were off by a median factor of about 6,000, and by up to 10¹⁰ or more, nearly all too low, as were all 7 at attractive centres.", "barriers": "Missed. The cross-sections' own had a value for only 11, which missed by 0.02 eV on average, or as much as their size. Of the 16 classical barriers on the curves, 8 were under 0.1 eV, and the rest were 0.12 to 2.3 eV. So a high barrier or a small cross-section here doesn't show that the real capture is slow."}, "known_error": "A random sample, of 69 levels of 25 defects, was repeated in HSE06 in a cell about twice as large, at one k-point. In gaps over 2 eV the levels moved by 0.3% of the gap on average, the relaxation energies by 1.5% of their mean and the barriers by 5% of theirs. In narrower gaps those were 1.3%, 7% and 27%, the last mostly in a few cases. Cross-sections typically moved under twofold, but at worst by over 10⁵ (in Ge). By the later, fuller set of those repeats, about one in nine distances between the minima, and one in seven Huang–Rhys factors, moved by 10% or more. Searching 26 crossings in all coordinates changed their barriers by about 20% of their mean, and lowered 5 by over 0.1 eV. In a small cell, VASP's HSE06 repeated 172 sums of the two relaxation energies to 0.3% of their mean in the wider gaps, and to 0.5% in the narrower. In one more it ended in another electronic state, and was 55% higher. A barrier that rests on an extended curve is rough. Searching 61 defects again, with three times the random moves, found a lower state at 7 of their 183 stable charges (4%).", "definitions": "Q is the mass-weighted distance along the straight line from the higher charge's minimum (x = 0) to the lower's (x = 1). A charge's relaxation energy is its energy at the other's structure above its own minimum. Its phonon energy is from the cell's curvature along Q about that minimum, and its Huang–Rhys factor counts the phonons in its relaxation. A barrier on the curves is the least classical energy at which the two states meet, with the carrier at its band's edge. Tunnelling or a crossing off the line can make a real activation energy far lower, and a repulsive centre's field adds to it. Marcus's is (released − λ)²/4λ, for the mean relaxation energy λ, where the two are within twofold. A capture is inverted if it releases more than the final charge's relaxation energy. Light's energies are vertical ones, between the level and that band's edge. They're given where they lie in the gap and both charges keep the carrier on the defect, and don't show that it glows. A width is at half height, for a Gaussian. It takes one vibration along the line for all those in the cell, and so is narrower than they would give wherever soft and stiff ones both take part. A cross-section is for direct capture by many phonons alone, into one final structure, and is the coefficient over √(3kT/m), with the density-of-states mass. It leaves out capture through excited or hydrogen-like states, other vibrations, Auger capture and light, so a real one can be far larger. The carrier is taken to be in its band, though many oxides trap holes by themselves. A host's atom between the sites, with an empty site beside it, has sometimes just swung aside by about 1 Å, with its bonds whole. A small v is a vacancy.", "band_gap_eV": {"HSE06": 1.14, "DD-r²SCAN": 1.15, "HISS": 1.42, "r²SCAN": 0.77}, "level_above_valence_band_eV": {"HSE06": 1.02, "DD-r²SCAN": 0.99, "HISS": 1.29, "r²SCAN": 0.74}, "distance_between_the_minima_u½Å": {"HSE06": 1.34, "DD-r²SCAN": 1.26, "HISS": 1.19, "r²SCAN": 1.21}, "longest_move_of_an_atom_Å": {"HSE06": 0.24, "DD-r²SCAN": 0.22, "HISS": 0.2, "r²SCAN": 0.21}, "states": [{"charge": 0, "net_spin_μB": 1, "structure_in_HSE06": "One C lies 0.52 Å from a 4-fold site of Si, with 3 Si at 1.93 Å and 1 Bi at 2.62 Å. One Bi lies on a 4-fold site of Si, with 1 C at 2.62 Å and 3 Si at 2.65 Å. Those two atoms are 2.62 Å apart.", "relaxation_energy_eV": {"HSE06": 0.16, "DD-r²SCAN": 0.14, "HISS": 0.17, "r²SCAN": 0.12}, "phonon_energy_meV": {"HSE06": 27, "DD-r²SCAN": 28, "HISS": 31, "r²SCAN": 26}, "Huang_Rhys_factor": {"HSE06": 5.8, "DD-r²SCAN": 5.2, "HISS": 5.4, "r²SCAN": 4.6}}, {"charge": -1, "net_spin_μB": 0, "structure_in_HSE06": "One C lies 0.76 Å from a 4-fold site of Si, with 3 Si at 1.88 Å. One Bi lies on a 4-fold site of Si, with 3 Si at 2.65 Å and 1 C at 2.85 Å. Those two atoms are 2.85 Å apart.", "relaxation_energy_eV": {"HSE06": 0.13, "DD-r²SCAN": 0.12, "HISS": 0.14, "r²SCAN": 0.09}, "phonon_energy_meV": {"HSE06": 26, "DD-r²SCAN": 27, "HISS": 31, "r²SCAN": 24}, "Huang_Rhys_factor": {"HSE06": 5.1, "DD-r²SCAN": 4.6, "HISS": 4.7, "r²SCAN": 3.8}}], "electron_capture": {"reaction": "Bi_Si–C_Si(0) + e⁻ → Bi_Si–C_Si(-1)", "centre": "neutral", "energy_released_eV": {"HSE06": 0.12, "DD-r²SCAN": 0.16, "HISS": 0.13, "r²SCAN": 0.03}, "barrier_rests_on_an_extended_curve_in": "DD-r²SCAN", "barrier_on_the_curves_eV": {"HSE06": 0.0, "DD-r²SCAN": 0.0, "HISS": 0.0, "r²SCAN": 0.01}, "Marcus's_barrier_eV": {"HSE06": 0.0, "DD-r²SCAN": 0.0, "HISS": 0.0, "r²SCAN": 0.01}, "absorbed_light_that_frees_the_carrier_eV": {"HSE06": 0.28, "DD-r²SCAN": 0.3, "HISS": 0.3, "r²SCAN": 0.15}, "direct_multiphonon_cross_section_at_300_K_cm²": {"HSE06": 4.1e-14, "DD-r²SCAN": 4.7e-14, "HISS": 2.9e-14, "r²SCAN": 1.4e-14}, "its_range_among_the_hybrids_in_decades": 0.2, "in_HSE06": {"coupling_eV_per_u½Å": 0.049, "coupling_taken_at": "Bi_Si–C_Si(-1)", "Sommerfeld_factor_at_300_K": 1.0, "coefficient_at_300_K_cm³_per_s": 8.5e-07, "cross_section_cm²": {"150 K": 7.3e-14, "450 K": 2.8e-14}, "its_activation_energy_near_300_K_eV": -0.02}}, "hole_capture": {"reaction": "Bi_Si–C_Si(-1) + h⁺ → Bi_Si–C_Si(0)", "centre": "attractive", "energy_released_eV": {"HSE06": 1.02, "DD-r²SCAN": 0.99, "HISS": 1.29, "r²SCAN": 0.74}, "barrier_rests_on_an_extended_curve_in": "HSE06, DD-r²SCAN, HISS and r²SCAN", "barrier_on_the_curves_eV": {"HSE06": 1.44, "DD-r²SCAN": 1.51, "HISS": 2.12, "r²SCAN": 0.79}, "Marcus's_barrier_eV": {"HSE06": 1.29, "DD-r²SCAN": 1.39, "HISS": 2.08, "r²SCAN": 0.95}, "emitted_light_eV": {"HSE06": 0.86, "DD-r²SCAN": 0.85, "HISS": 1.13, "r²SCAN": 0.62}, "its_width_at_0_K_eV": {"HSE06": 0.16, "DD-r²SCAN": 0.15, "HISS": 0.17, "r²SCAN": 0.14}, "absorbed_light_that_frees_the_carrier_eV": {"DD-r²SCAN": 1.11}, "doubts_on_the_cross_section": "In HSE06 the capture releases over three times its relaxation energy, where one vibration gives far too little, and other routes usually take over. An attractive centre often captures much faster through its hydrogen-like states.", "direct_multiphonon_cross_section_at_300_K_cm²": {"HSE06": "under 1e-24", "DD-r²SCAN": "under 1e-24", "HISS": "under 1e-24", "r²SCAN": 1.6e-21}, "in_HSE06": {"coupling_eV_per_u½Å": 0.017, "coupling_taken_at": "Bi_Si–C_Si(0)", "Sommerfeld_factor_at_300_K": 6.9}}, "agreement_between_methods": {"the_level_lies": {"in the gap's upper half": "HSE06, DD-r²SCAN, HISS and r²SCAN"}, "the_lower_barrier_on_the_curves_is": {"the electron's": "HSE06, DD-r²SCAN, HISS and r²SCAN"}, "the_electron's_capture_is": {"not inverted": "HSE06, HISS and r²SCAN", "inverted": "DD-r²SCAN"}, "the_hole's_capture_is": {"inverted": "HSE06, DD-r²SCAN, HISS and r²SCAN"}, "range_of_λ_among_the_hybrids_as_percent_of_its_mean": 16}, "atoms_in_HSE06": {"orbital_that_takes_the_carrier": "By Löwdin's projections at x = 0.5 and one k-point, which can make like atoms differ, it has 31% on C1 (mostly p), 13% on Bi1 (mostly s), 6% on Si4 (mostly p), 6% on Si5 (mostly p) and 5% on Si6 (mostly p), and 9% on the half of the atoms that is furthest from the defect.", "bonds_and_near_distances_that_change_most_Å_from_0_to_-1": ["C1–Bi1 2.621 → 2.850", "Si3–C1 1.928 → 1.877", "Si1–C1 1.928 → 1.877", "Si2–C1 1.928 → 1.877", "Si7–Si1 2.357 → 2.335", "Si8–Si3 2.357 → 2.335"], "columns": "atom | place at x = 0, in Å from the defect's middle | move to x = 1, in Å | moments at x = 0 and 1, in μB", "nearest_atoms": ["C1 | 0.76 0.76 0.76 | 0.14 0.14 0.14 | 0.28 0.00", "Bi1 | -0.76 -0.76 -0.76 | 0.01 0.01 0.01 | 0.11 0.00", "Si1 | 1.71 1.71 -0.62 | 0.02 0.02 0.05 | 0.03 0.00", "Si2 | 1.71 -0.62 1.71 | 0.02 0.05 0.02 | 0.03 0.00", "Si3 | -0.62 1.71 1.71 | 0.05 0.02 0.02 | 0.03 0.00", "Si4 | 0.54 -2.39 -2.39 | -0.04 -0.01 -0.01 | 0.07 0.00", "Si5 | -2.39 -2.39 0.54 | -0.01 -0.01 -0.04 | 0.07 0.00", "Si6 | -2.39 0.54 -2.39 | -0.01 -0.04 -0.01 | 0.06 0.00", "Si7 | 3.18 3.18 0.49 | 0.02 0.02 0.00 | 0.01 0.00", "Si8 | 0.49 3.18 3.18 | 0.00 0.02 0.02 | 0.01 0.00"]}, "curves_in_HSE06": {"columns": "x | Q in u½Å | the cell's energy in eV above its own minimum, of Bi_Si–C_Si(0) | of Bi_Si–C_Si(-1). Brackets mark a point that the curve leaves out, as one charge's electrons are changing their state there or before it, and a dash one that wasn't obtained.", "points": ["-3.19 | -4.26 | 2.679 | –", "-2.69 | -3.60 | 1.573 | –", "-1.96 | -2.62 | 0.654 | (1.011)", "-0.94 | -1.25 | 0.138 | (0.435)", "0.00 | 0.00 | 0.000 | 0.134", "0.25 | 0.33 | 0.010 | 0.078", "0.50 | 0.67 | 0.040 | 0.036", "0.75 | 1.00 | 0.090 | 0.009", "1.00 | 1.34 | 0.159 | 0.000", "1.99 | 2.66 | 0.616 | 0.150", "2.97 | 3.97 | 1.338 | 0.600", "4.01 | 5.36 | (2.378) | 1.397", "5.11 | 6.83 | – | 2.609"]}, "host_crystal": {"primitive_cell_Å": ["0.0000 2.7221 -2.7221", "-2.7221 -2.7221 0.0000", "0.0000 2.7221 2.7221"], "supercell_matrix": [[-3, -6, -3], [-3, 0, 3], [-3, 0, -3]], "nearest_image_Å": 16.3, "means_over_directions_in_HSE06": {"optical_permittivity": 11.22, "static_permittivity": 11.2}, "masses_of_one_band_and_valley_in_HSE06": {"electron": {"density_of_states": 0.32, "harmonic_mean": 0.26}, "hole": {"density_of_states": 0.57, "harmonic_mean": 0.22}}}, "run_times": ["HSE06 relaxation and search for lower electronic states in our DFT code, 3 runs (216 atoms): 38 to 48 s each on one H100.", "HSE06 in our DFT code: both charges' relaxations, the points of both curves, and the searches for lower electronic states (216 atoms): 388 s on one H100.", "HSE06 relaxation of the perfect supercell, and band edges in the primitive cell, in our DFT code (216 atoms): 16 s on one H200.", "HSE06 electron–phonon couplings with the band edges in our DFT code (216 atoms): 343 s on one H100.", "DD-r²SCAN in our DFT code: both charges' relaxations, the points of both curves, and the searches for lower electronic states (216 atoms): 541 s on one H100.", "DD-r²SCAN relaxation of the perfect supercell, and band edges in the primitive cell, in our DFT code (216 atoms): 20 s on one H200.", "HISS in our DFT code: both charges' relaxations, the points of both curves, and the searches for lower electronic states (216 atoms): 460 s on one H100.", "HISS relaxation of the perfect supercell, and band edges in the primitive cell, in our DFT code (216 atoms): 29 s on one H200.", "r²SCAN in our DFT code: both charges' relaxations, the points of both curves, and the searches for lower electronic states (216 atoms): 3,082 s on 32 vCPUs (AMD EPYC 9755).", "r²SCAN relaxation of the perfect supercell, and band edges in the primitive cell, in our DFT code (216 atoms): 44 s on 32 vCPUs (AMD EPYC)."]}